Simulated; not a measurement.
{"material": "amorphous In₇₁Al₂₂Zn₇ oxide", "nominal_atomic_percent": {"Al": 8.92, "In": 28.8, "O": 59.43, "Zn": 2.84}, "how_its_cells_were_made": "The learned potential PET-MAD-S 1.6 cooled 6 melts of about 101 atoms (starting temperature 3500 to 3900 K) at 76 to 85 K/ps, with its pressure corrected to DFT's, to 45% of their starting temperature, and then to 300 K in a few ps. VASP, in r²SCAN+rVV10 without spin, then relaxed each glass's atoms and volume at 0 K. Springs kept the hot anions from pairing. So fast a quench leaves more disorder than a real glass has, and the composition may really crystallise or unmix.", "cell": "Number 3 of 6. One cell's values scatter about the glass's.", "atoms_in_the_cell": {"Al": 9, "In": 29, "O": 60, "Zn": 3}, "structure": {"method": "A learned potential's quench, last relaxed in r²SCAN+rVV10 by our DFT code.", "cubic_cell_side_angstrom": 10.845, "positions_angstrom": {"Al": [[7.43, 8.9, 9.68], [3.36, 8.09, 3.57], [5.59, 6.07, 3.2], [1.33, 0.85, 0.14], [1.66, 1.63, 8.1], [10.47, 8.18, 6.96], [0.99, 3.83, 10.05], [0.28, 8.71, 3.87], [1.42, 4.37, 6.85]], "In": [[3.45, 4.42, 4.26], [8.77, 5.28, 8.23], [9.29, 2.61, 6.09], [6.8, 5.72, 0.3], [8.1, 4.08, 2.93], [6.53, 4.45, 6.08], [8.3, 7.6, 4.24], [8.6, 0.63, 3.27], [6.01, 8.69, 1.41], [6.79, 2.23, 8.48], [6.8, 0.88, 0.6], [0.47, 0.58, 5.03], [1.13, 2.93, 2.45], [10.56, 6.13, 1.45], [3.81, 4.25, 8.59], [4.22, 1.6, 6.42], [2.83, 9.3, 6.57], [4.08, 2.63, 0.72], [3.5, 0.76, 3.23], [5.67, 7.47, 6.85], [9.74, 0.24, 8.48], [1.85, 8.95, 0.78], [4.41, 10.64, 9.18], [1.01, 6.91, 9.22], [9.49, 9.16, 0.92], [9.05, 3.18, 10.83], [10.7, 5.53, 4.79], [3.28, 5.77, 0.94], [7.41, 10.22, 6.62]], "O": [[8.66, 5.57, 4.28], [5.28, 1.45, 2.12], [1.83, 1.77, 4.03], [6.93, 0.29, 4.52], [8.0, 3.59, 7.32], [0.31, 2.57, 0.54], [1.72, 8.18, 2.83], [10.02, 10.11, 3.89], [2.49, 1.45, 1.45], [4.39, 4.44, 10.59], [0.23, 1.46, 6.91], [6.21, 4.81, 2.16], [4.63, 6.09, 8.07], [4.39, 2.59, 4.57], [10.24, 4.06, 9.34], [2.76, 10.47, 10.53], [2.89, 0.42, 7.65], [3.99, 8.06, 5.23], [8.14, 2.21, 1.83], [0.26, 4.76, 2.94], [7.4, 3.13, 4.66], [2.67, 7.4, 10.47], [6.05, 9.85, 10.47], [7.71, 7.7, 0.13], [6.97, 8.69, 8.06], [9.91, 2.04, 4.18], [5.24, 3.27, 7.37], [6.85, 8.6, 5.37], [4.03, 10.79, 5.1], [6.62, 7.45, 2.97], [0.07, 7.74, 0.16], [8.31, 1.11, 7.23], [10.44, 7.59, 5.23], [5.73, 0.53, 7.56], [3.06, 3.99, 2.24], [8.84, 4.99, 1.16], [1.75, 5.06, 8.47], [1.26, 8.33, 7.63], [3.89, 6.53, 2.86], [10.54, 4.32, 6.47], [8.16, 1.53, 9.94], [8.93, 9.76, 9.84], [9.56, 9.64, 6.9], [2.32, 2.7, 9.59], [5.28, 1.66, 10.1], [7.44, 4.4, 9.74], [0.38, 10.45, 1.08], [7.75, 10.15, 1.79], [1.95, 5.24, 5.4], [2.47, 2.97, 7.03], [7.36, 6.19, 6.81], [1.45, 9.59, 4.99], [0.62, 0.84, 9.35], [1.29, 5.21, 0.29], [5.13, 7.02, 0.37], [4.26, 8.82, 8.06], [5.24, 5.43, 4.79], [10.03, 6.89, 8.11], [9.86, 7.83, 2.68], [4.34, 9.38, 2.71]], "Zn": [[4.31, 7.43, 9.43], [6.08, 1.97, 3.87], [5.5, 9.67, 4.42]]}}, "density": {"method": "The volume that VASP's r²SCAN+rVV10 gave after the learned potential's quench.", "known_error": "It was 4% from the measured density (root mean square) in 45 oxide glasses and dense films.", "g_per_cm3": 6.16}, "thermal_conductivity": {"method": "Calculated by the harmonic theory of Allen and Feldman, in r²SCAN+rVV10 without spin, by our plane-wave PAW DFT code. That relaxed the cell's atoms again at its volume, to 0.003 eV/Å, and found its force constants by perturbation theory, at 500 eV and Γ. They were interpolated to 4×4×4 wavevectors, with the long-ranged forces of the Born charges. A mode's diffusivity sums its couplings to the others by the heat flux, and we gave that sum's delta function a Gaussian's standard deviation of 1.1 meV, which is four spacings of the lower half of the modes. The modes have Bose–Einstein statistics, and the structure is frozen at every temperature. Anharmonicity, the long free paths of sound waves, any electrons' heat and a film's interfaces are left out.", "known_error": "It usually reads low, and it failed its check on films. For about 55 bulk oxide glasses at room temperature, it gave a median 0.8 of the measured value, and 0.65 to 1.1 for eight in ten. About a quarter of those were measured as diffusivities, which we multiplied by our own heat capacities. For 19 oxide and nitride films the median was 0.8 too, but that range was 0.5 to 1.6, and it predicted the changes between one laboratory's films no better than assuming none. In–Zn and In–Ga–Zn oxides read 0.45 to 0.75, and no oxide of Hf or Zr could be checked. Other temperatures are nearly unchecked, and the cold values can be much lower still, as Si₃N₄'s was at 100 K.", "at_300_k_w_per_m_k": 0.775, "along_x_y_and_z_at_300_k_w_per_m_k": [0.76, 0.777, 0.788], "by_temperature_w_per_m_k": {"100 K": 0.419, "150 K": 0.558, "200 K": 0.657, "250 K": 0.726, "300 K": 0.775, "400 K": 0.834, "500 K": 0.866, "600 K": 0.885}}, "dielectric_response": {"method": "Perturbation theory in r²SCAN+rVV10 by our DFT code, on a shifted 2×2×2 mesh, with the ions' part from the harmonic modes at Γ. One soft mode can dominate that part in a cell.", "known_error": "These weren't themselves checked against measurements. In 356 oxide cells both constants were a median 2% above those of a method in VASP, whose static constant erred by about 25% against measured oxides. That one was 1.6 to 1.8 times too high for five of nine films with much La or Zr, and only 0.4 to 0.6 of the four highest measured constants, those of Nb₂O₅, SrTa₂O₆, LaLuO₃ and a bismuth borate.", "electronic_dielectric_constant": 4.09, "static_dielectric_constant": 14.4, "mean_born_charges_e": {"Al": 2.8, "In": 3.24, "O": -2.09, "Zn": 2.06}}, "run_times": ["r²SCAN+rVV10 relaxation, perturbation theory with a field and Allen–Feldman sums in our DFT code (101 atoms): 525 s on 16 vCPUs (AMD EPYC)."]}